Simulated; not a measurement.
{"formula": "Ga2Si2O7", "space_group": "P2_1/c", "property": "Seebeck coefficient against doping and temperature", "of": {"carriers": "electrons"}, "method": {"name": "Boltzmann equation at a constant relaxation time, on HSE06's bands with spin–orbit coupling, as our own script fitted them to its levels and r²SCAN's", "program": "The DFT code and BoltzTraP2 26.3.1", "known_error": "In our only tests with gaps over 1 eV in r²SCAN, on three oxides and TiCoSb, whose gaps reach 2.2 eV, it fell short of all 14 measured coefficients, typically by a third. Our checks add no k-points between the lines that a note describes, so a value can occasionally be off by several times what they show, above all where many bands cross near an edge, as in a supercell."}, "notes": ["Each mass is that of one parabolic band with as many electrons and the same conductivity or Seebeck coefficient.", "The values without an axis are for grains of all orientations side by side. In so low a symmetry the axes are the conductivity's principal ones, which are found anew at each doping and temperature.", "While one sign of carrier conducts, the coefficient depends on how the relaxation time changes with energy, and not on its length. The second set of values has scattering in proportion to the density of states, which in doped crystals missed measurements by more, nearly always falling short, and sometimes had the wrong sign.", "The highest power factor is sought among the dopings of 10¹⁷ to 10²¹ per cm³ that give the coefficient the carriers' own sign, and leave the Fermi level within 0.5 eV of the gap.", "Doping only moves the Fermi level in the static crystal's bands, which is crude at 10²¹ per cm³. Phonon drag and polarons are left out, and whether the crystal can be so doped or so heated isn't calculated.", "The remaining notes are on the crystal's structure and ground state.", "The gap in r²SCAN is typically 20 to 30% too narrow, by our tests."], "caution": "The crystal's structure or ground state is in some doubt; see the notes after the results.", "values": {"net_doping_per_cm3": [1e+18, 1e+19, 1e+20, 1e+21], "seebeck_coefficient_microvolt_per_K": {"300 K": [-376, -188, -56, null], "600 K": [-466, -272, -105, null], "900 K": [-520, -324, -144, null]}, "seebeck_coefficient_with_scattering_by_density_of_states_microvolt_per_K": {"300 K": [-332, -149, -36, null], "600 K": [-419, -227, -72, null], "900 K": [-471, -276, -103, null]}, "seebeck_coefficient_by_axis_microvolt_per_K": {"best conducting": {"300 K": [-376, -188, -57, null], "600 K": [-467, -272, -106, null], "900 K": [-521, -324, -145, null]}, "second": {"300 K": [-376, null, -56, null], "600 K": [-466, null, -105, null], "900 K": [-520, -324, -144, null]}, "third": {"300 K": [-376, -188, -56, null], "600 K": [-466, -272, -105, null], "900 K": [-519, -323, -144, null]}}, "conductivity_over_relaxation_time_1e18_per_ohm_m_s": {"300 K": [0.069, 0.69, 6.5, null], "600 K": [0.067, 0.67, 6.4, null], "900 K": [0.066, 0.65, 6.3, null]}, "conductivity_over_relaxation_time_by_axis_1e18_per_ohm_m_s": {"best conducting": {"300 K": [0.073, 0.72, 6.9, null], "600 K": [0.071, 0.71, 6.8, null], "900 K": [0.069, 0.69, 6.7, null]}, "second": {"300 K": [0.07, null, 6.7, null], "600 K": [0.069, null, 6.6, null], "900 K": [0.067, 0.67, 6.4, null]}, "third": {"300 K": [0.064, 0.64, 6.0, null], "600 K": [0.062, 0.62, 5.9, null], "900 K": [0.06, 0.6, 5.8, null]}}, "fermi_level_above_the_conduction_band_bottom_eV": {"300 K": [-0.05, 0.02, 0.19, null], "600 K": [-0.15, -0.02, 0.17, null], "900 K": [-0.27, -0.09, 0.15, null]}, "conductivity_mass_in_electron_masses": {"300 K": [0.41, 0.41, 0.43, null], "600 K": [0.42, 0.42, 0.44, null], "900 K": [0.43, 0.43, 0.45, null]}, "seebeck_mass_in_electron_masses": {"300 K": [0.4, 0.4, 0.41, null], "600 K": [0.41, 0.41, 0.41, null], "900 K": [0.41, 0.41, 0.42, null]}, "highest_power_factor_over_relaxation_time_1e10_W_per_m_K2_s": {"300 K": null, "600 K": 7.3, "900 K": 13}, "doping_at_that_power_factor_per_cm3": {"300 K": null, "600 K": 7e+19, "900 K": 1e+20}, "seebeck_coefficient_at_that_power_factor_microvolt_per_K": {"300 K": null, "600 K": -131, "900 K": -134}, "gap_of_these_bands_eV": 5.83}, "structure": {"cell": {"a": 4.74, "b": 9.414, "c": 5.525, "beta": 102.31}, "sites": [["Ga", "4e", 0.3486, 0.1823, 0.6462], ["Si", "4e", 0.152, 0.6014, 0.3321], ["O", "2a", 0, 0, 0], ["O", "4e", 0.1029, 0.2091, 0.3102], ["O", "4e", 0.2991, 0.5085, 0.1506], ["O", "4e", 0.4044, 0.7018, 0.502]], "relaxed_in": "r²SCAN", "starting_structure": "a calculated one from the Alexandria database"}, "ground_state": {"method": "r²SCAN", "program": "dft", "energy_above_hull_meV_per_atom": 32, "magnetic_order": "none"}, "notes_on_the_results": {"notes": ["The bands are r²SCAN's, corrected by a fit to HSE06's own levels at 39 k-points. Near the edges the fit misses a point that is left out of it by about 3 meV, on average.", "The bands have a gap of 5.83 eV, against a gap of 4.62 eV in r²SCAN with spin–orbit coupling.", "Within 0.3 eV of their bottom, the conduction bands have minima at Γ (one valley).", "The sums count the calculated bands' states within 1.2 eV of the band edges, with BoltzTraP2's limit on the Fermi function's argument (fd._FD_XMAX) set to 60. For the second set, our script finds the mean squared velocity at each energy in bins of 0.005 meV, on up to eight randomly shifted k-meshes.", "BoltzTraP2 interpolated the bands from 653 k-points that symmetry leaves distinct, and misses further points near the edges by about 2 meV. The crystal's lattice planes lie up to 9.4 Å apart, so each k-point near a band edge was put on a line of 12 across the zone, at right angles to those planes. As a check, the sums were repeated with lines of half as many, and with a Fourier series that is smoother from one line to the next, each time with other random shifts. That changes the given tables of Seebeck coefficients and conductivities by 5% or less, with a coefficient's size taken as at least 86 μV/K and at most 500. Any that it changes by over 5%, or doesn't give, is null, as is an axis's coefficient wherever its conductivity is. So is any mass or power factor that rests on one, or itself changes by over 10%, or whose best doping isn't settled.", "A Seebeck coefficient is also null where the Fermi level would lie over 0.5 eV beyond the gap, which wasn't calculated.", "The remaining notes are on the crystal's structure and ground state.", "Learned potentials relaxed some other structures of this formula and put them higher, and DFT didn't calculate them, so one may still be lower."]}, "run_times": {"this_property": ["r²SCAN+SOC single point with band energies, 11 runs (22 atoms, 40 k-points): from 15 s (bands at 9 k-points) to 4.0 min (bands at 90 k-points) on 16 vCPUs, summing to 14 min.", "Gaussian-process model of a hybrid's correction to the bands, 3 runs: 2 s each on 4 vCPUs (AMD EPYC), summing to 6 s.", "HSE06+SOC single point with band energies, 3 runs (22 atoms, 20 k-points, light settings): from 2.1 min (bands at 9 k-points) to 2.9 min (bands at 12 k-points) on 16 vCPUs (AMD EPYC), summing to 7.5 min.", "BoltzTraP2, band interpolation and Boltzmann transport, 3 runs (22 atoms, 14 bands): from 27 s to 34 s (both of those: 653 irreducible k-points) on 4 vCPUs (AMD EPYC), summing to 89 s.", "BoltzTraP2, band interpolation and search for valleys (22 atoms, 14 bands, 210 irreducible k-points): 5 s on 4 vCPUs (AMD EPYC).", "Together these used 5.9 vCPU-hours."]}}